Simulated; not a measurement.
{"formula": "Mn3Ge", "space_group": "Pm-3m", "property": "core-level shift in X-ray photoemission", "of": {"line": "Ge 3d", "reference": "germanium, in space group 227"}, "method": {"name": "r²SCAN without spin–orbit coupling, with a core electron lifted to the Fermi level on one atom in a supercell of 32 atoms, and the valence electrons relaxed (ΔSCF). Our own script subtracts the reference crystal's result", "program": "VASP 6.6.1, with our DFT code and pydefect 0.10.1 for a charged supercell's images", "known_error": "Our only tests on magnets were ten lines of Fe, Co, Ni, NiO, Co₃Sn₂S₂, CuBi₂O₄ and VN (to which r²SCAN gives moments), of which divalent Cu's lay 1.5 eV below the measured one, and the others from 0.7 below to 0.4 above, while in ionic oxides without moments most lines were about 1 eV too high."}, "notes": ["The reference is counted from its valence band's top, so the shift is higher than it would be from its Fermi level, by up to its gap. The reference's hole is corrected for its periodic images, and that is subtracted with it.", "A positive shift is a higher binding energy than the reference's. The initial-state part is from the level's depth in the ground state, and the screening part is positive where the hole is screened less well than in the reference. Satellites, vibrations and surfaces are left out.", "The level's depth is from the crystal's own cell, and the screening part from two runs of the supercell with the same settings, with the hole and without. There the hole's atom is a species of its own, and the others may have softer PAW files.", "The reference was calculated at its measured structure.", "The remaining notes are on the crystal's structure and ground state.", "A real form can lie above another if it is made at high pressure or temperature. DFT can also misrank two forms, as r²SCAN puts rutile above anatase, and hcp Co above bcc.", "A non-collinear magnetic order, of which none was calculated, may be lower.", "r²SCAN can give a metal moments that are too large, or that the real one lacks, and can choose the wrong order.", "r²SCAN's large moments on Mn made several metals' volumes over 5% too large in our tests."], "caution": "The crystal's structure or ground state is in some doubt; see the notes after the results.", "structure": {"cell": {"a": 3.809}, "sites": [["Mn", "3c", 0, 0.5, 0.5], ["Ge", "1a", 0, 0, 0]], "relaxed_in": "r²SCAN", "starting_structure": "a calculated one from the Materials Project"}, "values": {"binding_energy_from_the_fermi_level_eV": 28.81, "binding_energy_shift_eV": -0.55, "initial_state_part_eV": -0.21, "screening_part_eV": -0.34, "counted_from": "the Fermi level", "reference_counted_from": "the valence band's top"}, "ground_state": {"method": "r²SCAN", "program": "our DFT code", "energy_above_hull_meV_per_atom": 21, "magnetic_order": "antiferromagnetic"}, "notes_on_the_results": {"notes": ["The spins were started in the crystal's antiferromagnetic order. The reference, germanium, is calculated with no moments allowed, so any shift includes what the moments themselves do.", "The remaining notes are on the crystal's structure and ground state.", "Another structure of this formula, one from our own calculations in space group I4/mmm, lies 15 meV per atom below the crystal.", "In its magnetic order, a distortion strains the crystal by up to 1.4% and shifts atoms by up to 0.07 Å, which is averaged out in the structure that is given."]}, "run_times": {"this_property": ["Our DFT code, r²SCAN DFPT permittivity and Born charges with their ground state (2 atoms, 9×9×9 k-mesh, further k-points of its own for the field's response): 6 s on 4 vCPUs (AMD EPYC).", "pydefect, image-charge correction: 3 s on 4 vCPUs (AMD EPYC).", "Its runs, timed or not, include those on its reference."]}}